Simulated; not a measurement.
{"formula": "FePt12Ga3", "space_group": "P4/mmm", "property": "Bader charges", "method": {"name": "r²SCAN, with Bader's analysis of the density", "program": "our DFT code", "known_error": "In our tests on over 100 crystals, our DFT code's and VASP's mean charges of an element differed by 0.01 e in the median, and by about 0.3 e at most, in perchlorates, where our DFT code's match a calculation with all the electrons."}, "notes": ["A Bader charge is not an oxidation state: in a salt it's usually smaller, and in an alloy it also counts how the atoms share the space.", "Our own script averages the atoms' charges, and gives any maximum of the density on a bond between two like atoms of a non-metal or metalloid to those atoms.", "Electrons between the atoms, as in an electride, count as an atom's unless the density has a maximum there.", "The values leave out spin–orbit coupling.", "The remaining notes are on the crystal's structure and ground state.", "r²SCAN puts the magnetic metals Cr, Fe and Co too low in energy beside many of their compounds, so one that has been made can seem unstable, most of all where that element is among its competing phases.", "r²SCAN can give a metal moments that are too large, or that the real one lacks, and can choose the wrong order."], "structure": {"cell": {"a": 3.901, "c": 15.624}, "sites": [["Fe", "1a", 0, 0, 0], ["Pt", "1c", 0.5, 0.5, 0], ["Pt", "1d", 0.5, 0.5, 0.5], ["Pt", "2h", 0.5, 0.5, 0.2492], ["Pt", "4i", 0, 0.5, 0.1233], ["Pt", "4i", 0, 0.5, 0.3747], ["Ga", "1b", 0, 0, 0.5], ["Ga", "2g", 0, 0, 0.2506]], "relaxed_in": "r²SCAN", "starting_structure": "a calculated one from the Alexandria database"}, "values": {"mean_charges_e": {"Fe": 1.07, "Pt": -0.34, "Ga": 0.99}, "mean_basin_volumes_Å3": {"Fe": 9.5, "Pt": 16.5, "Ga": 10.3}}, "ground_state": {"method": "r²SCAN", "program": "our DFT code", "energy_above_hull_meV_per_atom": 14, "magnetic_order": "antiferromagnetic"}, "run_times": {"this_property": ["Our DFT code, r²SCAN single point with Bader charges (32 atoms, 352 k-points, spin-polarised): 4.8 min on 16 vCPUs (Intel Xeon)."]}}